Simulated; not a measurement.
{"formula": "Sr2CoSbO6", "space_group": "P2_1/c", "property": "Mössbauer parameters", "of": {"nucleus": "121Sb"}, "method": {"name": "r²SCAN", "program": "dft", "known_error": "In our tests its isomer shifts missed 16 measured ones by 0.5 mm/s on average, and its quadrupole couplings missed 83 measured ones of various elements, three of them Sb's, by 10% in the median."}, "notes": ["The parameters are for atoms at rest. Velocities are for the γ ray of 37.13 keV. They are calculated without the U, on the structure and in the magnetic order that r²SCAN+U gave. The coupling is eQVzz, for the ground level's tabulated quadrupole moment Q of −543 mb (Stone, IAEA, INDC(NDS)-0833, 2021).", "The hyperfine field rests on the calculated magnetic order, leaves out its orbital and dipolar parts, and isn't given as a value. At Sb in Pd₂MnSb it was 15% too large (Phys. Rev. C 13, OSTI 7362589).", "The isomer shift is against InSb, from the density at the nucleus by a straight line that is fitted to the measured shifts of 16 sites. In our tests that line put InSb itself at +0.47 mm/s, and not at zero. How well it ranks similar crystals hasn't been tested.", "Spin–orbit coupling is left out, which can move the gradients at and beside Sb. In our tests it moved some heavy elements' by next to nothing, and Bi's in Bi₂Se₃ by over half.", "The gradients are those of the magnetic state, whose order, uneven filling of the orbitals or slight distortion can give a site a gradient or an asymmetry that the structure's symmetry forbids.", "The remaining notes are on the crystal's structure and ground state.", "In our tests on oxides, the gap in r²SCAN with a U missed measured ones by 0.5 eV on average, and was about as often too wide as too narrow.", "r²SCAN+U can choose the wrong magnetic order, or give one to a crystal that really has none."], "caution": "The crystal's structure or ground state is in some doubt; see the notes after the results.", "values": {"sites": {"Sb": {"isomer_shift_mm_per_s": 8.06, "quadrupole_coupling_mm_per_s": -3.47, "Vzz_1e21_V_per_m2": 7.92, "asymmetry": 0.06, "Vzz_axis": "towards a neighbouring O", "contact_hyperfine_field_T": null}}}, "structure": {"cell": {"a": 5.679, "b": 5.649, "c": 9.551, "beta": 126.07}, "sites": [["Sr", "4e", 0.2517, 0.0101, 0.7502], ["Co", "2a", 0, 0, 0], ["Sb", "2d", 0.5, 0, 0.5], ["O", "4e", 0.1949, 0.0033, 0.2434], ["O", "4e", 0.2681, 0.7303, 0.0261], ["O", "4e", 0.2971, 0.2404, 0.026]], "relaxed_in": "r²SCAN+U (U = 2.3 eV on Co)", "starting_structure": "a calculated one from the Alexandria database"}, "ground_state": {"method": "r²SCAN+U", "program": "dft", "energy_above_hull_meV_per_atom": 5, "magnetic_order": "antiferromagnetic", "kind_of_order_is_decided_in_this_method": false}, "notes_on_the_results": {"notes": ["At Sb the calculation gives a contact hyperfine field of size 24.0 T.", "By Löwdin's projections, Sb's valence shell holds 0.92 s and 1.79 p electrons, of which the p orbital along the axis of Vzz holds 0.59 electrons, and the two across it 0.60 each on average. These counts move charge from anions to cations, so they compare only between sites with like neighbours, and to about 0.03 electron. In our tests an imbalance of under 0.2 electron followed the gradient poorly. In a few test crystals an s electron was worth about −19 mm/s of shift, and a p electron +1.", "The remaining notes are on the crystal's structure and ground state.", "The electrons with a U may settle in several states, and this is the lowest that a search found in this cell."]}, "run_times": {"this_property": ["r²SCAN single point, 3 runs (20 atoms, spin-polarised): from 23 s (36 k-points) to 63 s (150 k-points) on 16 vCPUs (AMD EPYC), summing to 2.3 min.", "r²SCAN single point with electric field gradients (20 atoms, 150 k-points, spin-polarised): 58 s on 16 vCPUs (AMD EPYC).", "Together these used 53 vCPU-minutes."]}}